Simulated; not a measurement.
{"material": "amorphous SiO₂/largely crystalline HfO₂ with an oxide layer of 75% Lu and 25% Nb", "family": "dipole layers between amorphous silica and largely crystalline hafnia", "design": {"dopant": "Lu", "codopant": "Nb", "share": 25}, "added_cations_1e14_per_cm2": {"Lu": 5.44, "Nb": 1.81}, "method": "Learned potentials made this structure. NEP89 quenched the two films, and PET-MAD relaxed them, and then, with every mass set to 25 u, melted the middle of the stack at 5000 K, held it at 3200 K for 4.5 ps, cooled it to 1400 K in 9 ps and then to 100 K, and relaxed it. r²SCAN at 500 eV (PAW, Γ point, dipole correction) then relaxed it for up to 12 steps, towards 0.12 eV/Å. Atoms tagged 0 stayed where the potentials put them, and those tagged 2 moved as one body. The undoped stacks' and crystalline oxides' values were calculated beforehand in the DFT code, with the same PAW files. A threshold shift is the vacuum step of a blank, which is the same stack with a layer of HfO₂, less this stack's.", "check_against_measurements": "This method missed its check: for six elements, differences between mean shifts were 0.32 V off, where 0.25 was allowed and predicting no change gives 0.44. That supports a large change's direction, and not its size. The other quantities are unchecked. No measured shift was compared for Lu. No measured shift was compared for Nb.", "limits": "There is no silicon channel, gate metal or fixed charge, and the layer was put at the interface by hand. The potentials have no explicit long-range electrostatics. PET-MAD's energies favour large dipoles more than r²SCAN's do, so it probably exaggerates differences between layers. The slab's free faces can set its gap. The melt's height is fixed by an assumed volume for each oxide, which the added thickness mostly repeats.", "note": "This is one small glass. Its step scatters from glass to glass by 0.6 to 1.2 V, depending on the layer, so only the mean of many is a prediction. A state's shares are as the DFT code divides it among the atoms, and another division would give other shares.", "zero_of_the_shifts": "The blank only adds HfO₂ to HfO₂, which should shift nothing, yet its vacuum step lies 0.26 ± 0.05 V from that of the stack with no layer, for an unknown cause. So the zero of these shifts is unsure by about that much, and those from the blank were mostly more negative than the measured ones. This layer's mean shift is negative from the blank and positive from the stack with no layer, so the calculation doesn't show which way it moves a threshold.", "threshold_shift_of_all_cells_V": {"mean": -0.088, "standard_error": 0.078, "cells": 126, "mean_from_the_stack_with_no_layer": 0.186}, "r2SCAN": {"vacuum_step_hafnia_less_silica_eV": -1.498, "slab_gap_eV": 3.552, "highest_filled_state_shares": {"O": 0.92, "Si": 0.03, "Hf": 0.0, "Lu": 0.05, "Nb": 0.0}, "lowest_empty_state_shares": {"O": 0.32, "Si": 0.0, "Hf": 0.08, "Lu": 0.02, "Nb": 0.58}, "threshold_shift_V": 0.232, "largest_force_left_eV_per_angstrom": 0.093, "dopants": {"Lu": {"effective_coordination_number": 5.02, "oxygen_bond_angstrom": 2.18, "share_of_its_oxygens_on_Si": 0.39, "share_of_its_oxygens_on_Hf": 0.43}, "Nb": {"effective_coordination_number": 4.37, "oxygen_bond_angstrom": 1.895, "share_of_its_oxygens_on_Si": 0.22, "share_of_its_oxygens_on_Hf": 0.33}}, "Si_O_Si_bridges": 41, "oxygens_on_one_Si": 14, "O_O_bonds": 0}, "structure_from_the_learned_potentials": {"cell_angstrom": [10.5, 10.5, 29.0], "elements": "O O Si O O O O O O Si Si O Si Si Si O O O Si O O O Si O O O Si Si O O Si O O O Si O Si O O Si O O O O O Si O Si O Si Si O O Si Si Si O O O O O Si O O O O Si Si O O O O Hf O O Hf Hf O O Hf O O O Hf O O O O O O O O O Hf O O O Hf Hf O O Hf O Hf O O Hf O Hf O Hf O O O Hf O Hf Hf O O O O O Hf Hf O Hf Hf Hf Hf O O O O O O Hf O O O O Hf O O O Lu O Lu O Lu Nb Lu Lu Nb O O O O O O O Lu O O O O", "tags": "0111101110000010111110111110000101101110001000100110001101101110110101012112212111112221121122221122211112222121211112222211211211111122112222221111111111111111111111", "positions_angstrom": [[4.499, 5.243, 7.933], [1.872, 3.023, 9.783], [5.837, 3.764, 11.871], [6.893, 5.602, 14.954], [5.776, 0.836, 9.788], [5.368, 9.921, 7.763], [0.611, 2.143, 14.968], [8.633, 0.379, 10.116], [3.686, 6.345, 10.285], [0.792, 3.009, 8.584], [7.914, 2.068, 6.31], [8.447, 5.785, 8.443], [2.76, 0.124, 5.569], [0.438, 2.083, 5.799], [7.875, 6.708, 9.646], [2.792, 8.955, 5.156], [0.208, 7.723, 18.079], [7.898, 8.346, 9.445], [10.254, 7.299, 11.475], [5.882, 2.19, 12.074], [4.822, 9.982, 11.897], [0.823, 3.657, 5.414], [4.426, 0.231, 10.515], [7.361, 4.413, 11.937], [1.21, 6.824, 10.972], [8.888, 2.372, 11.628], [1.927, 1.977, 11.038], [3.788, 9.513, 7.957], [1.086, 4.467, 7.865], [6.609, 2.054, 5.304], [2.963, 7.455, 5.987], [6.289, 6.353, 9.73], [4.731, 3.863, 5.679], [9.863, 4.381, 13.197], [4.881, 5.529, 9.555], [4.02, 1.155, 5.151], [5.8, 9.938, 15.288], [5.124, 3.855, 15.831], [10.107, 8.791, 10.799], [8.201, 5.135, 6.986], [9.337, 1.757, 5.556], [6.716, 5.608, 6.417], [0.622, 1.016, 10.733], [8.079, 3.522, 7.014], [2.84, 0.066, 7.188], [6.01, 0.874, 8.179], [8.96, 6.461, 10.853], [5.057, 2.26, 5.837], [9.622, 5.495, 6.216], [9.648, 1.615, 10.407], [8.567, 3.629, 12.677], [3.342, 8.028, 7.464], [1.396, 0.926, 5.109], [5.08, 5.308, 6.404], [3.744, 9.327, 12.97], [5.455, 4.94, 14.661], [7.493, 1.018, 7.5], [3.385, 1.372, 10.874], [4.464, 6.24, 15.002], [1.676, 6.366, 6.003], [5.123, 4.182, 10.46], [8.592, 9.297, 10.575], [9.832, 2.762, 9.287], [4.261, 6.503, 5.606], [3.628, 9.676, 9.563], [5.12, 4.444, 13.182], [0.707, 5.04, 6.353], [2.704, 6.572, 11.582], [0.707, 1.94, 7.381], [1.68, 2.407, 12.568], [5.08, 1.998, 7.45], [6.057, 8.719, 16.344], [9.063, 4.724, 22.352], [5.488, 10.296, 20.237], [9.099, 7.515, 20.077], [3.812, 2.138, 23.458], [7.312, 2.138, 23.46], [3.506, 2.364, 17.962], [5.561, 6.087, 23.832], [1.887, 9.039, 18.392], [2.03, 10.229, 20.167], [7.55, 5.414, 17.984], [9.022, 4.993, 20.166], [7.04, 6.842, 16.512], [0.308, 8.861, 22.076], [9.064, 3.282, 23.882], [3.811, 8.86, 22.073], [0.354, 5.154, 18.282], [0.321, 9.762, 15.105], [3.815, 6.138, 21.874], [3.258, 5.14, 17.965], [9.45, 4.446, 16.32], [7.306, 8.859, 22.074], [9.056, 9.973, 22.359], [7.309, 6.14, 21.874], [9.057, 0.838, 23.832], [9.664, 0.369, 13.135], [0.339, 6.478, 19.804], [5.559, 9.977, 22.362], [7.316, 3.61, 22.066], [2.06, 3.28, 23.875], [0.213, 1.181, 19.736], [8.886, 2.332, 19.751], [9.022, 3.918, 18.374], [0.253, 2.625, 18.144], [0.312, 6.141, 21.872], [5.564, 4.726, 22.351], [5.56, 0.842, 23.838], [0.308, 7.384, 23.462], [9.082, 10.334, 20.248], [3.81, 7.384, 23.462], [7.174, 10.226, 14.467], [9.056, 8.528, 23.886], [5.593, 5.051, 20.186], [5.509, 2.431, 17.152], [2.114, 4.949, 20.226], [7.308, 6.392, 19.823], [0.31, 2.137, 23.456], [2.059, 6.085, 23.828], [3.814, 3.609, 22.064], [2.06, 0.838, 23.829], [0.308, 0.89, 21.873], [8.751, 7.59, 15.902], [7.275, 1.119, 19.796], [7.306, 7.384, 23.463], [5.613, 2.119, 19.226], [1.974, 3.634, 18.602], [2.059, 9.972, 22.357], [5.599, 8.986, 18.555], [3.995, 6.214, 19.717], [2.222, 7.492, 19.657], [4.709, 7.074, 17.785], [2.028, 2.232, 20.04], [2.548, 5.336, 12.573], [3.817, 0.89, 21.875], [2.059, 8.527, 23.885], [3.742, 1.041, 19.673], [0.33, 10.344, 18.22], [7.307, 0.89, 21.876], [0.312, 3.61, 22.062], [5.557, 8.531, 23.891], [2.063, 4.724, 22.351], [9.06, 6.087, 23.83], [5.562, 3.284, 23.877], [7.948, 2.69, 13.895], [9.036, 8.91, 14.027], [1.805, 5.403, 15.618], [1.361, 4.162, 13.724], [7.215, 10.332, 18.301], [7.365, 0.851, 12.593], [3.297, 6.36, 16.453], [9.044, 9.053, 18.541], [9.077, 2.583, 15.624], [0.818, 0.571, 13.935], [5.498, 7.622, 20.082], [5.399, 0.799, 16.09], [7.298, 7.818, 18.342], [10.129, 7.422, 13.077], [2.423, 10.254, 13.198], [7.616, 2.622, 17.307], [2.367, 7.928, 16.632], [10.491, 6.295, 16.395], [3.28, 7.883, 12.424], [4.597, 9.38, 14.347], [3.763, 9.964, 18.27], [7.825, 9.275, 12.005]]}, "structure_after_r2SCAN": {"cell_angstrom": [10.5, 10.5, 29.0], "elements": "O O Si O O O O O O Si Si O Si Si Si O O O Si O O O Si O O O Si Si O O Si O O O Si O Si O O Si O O O O O Si O Si O Si Si O O Si Si Si O O O O O Si O O O O Si Si O O O O Hf O O Hf Hf O O Hf O O O Hf O O O O O O O O O Hf O O O Hf Hf O O Hf O Hf O O Hf O Hf O Hf O O O Hf O Hf Hf O O O O O Hf Hf O Hf Hf Hf Hf O O O O O O Hf O O O O Hf O O O Lu O Lu O Lu Nb Lu Lu Nb O O O O O O O Lu O O O O", "tags": "0111101110000010111110111110000101101110001000100110001101101110110101012112212111112221121122221122211112222121211112222211211211111122112222221111111111111111111111", "positions_angstrom": [[4.499, 5.243, 7.933], [1.847, 3.005, 9.798], [5.776, 3.678, 11.812], [6.796, 5.449, 14.885], [5.773, 0.817, 9.79], [5.368, 9.921, 7.763], [0.564, 2.043, 14.95], [8.642, 0.294, 10.011], [3.641, 6.216, 10.283], [0.792, 3.009, 8.584], [7.914, 2.068, 6.31], [8.447, 5.785, 8.443], [2.76, 0.124, 5.569], [0.438, 2.083, 5.799], [7.828, 6.662, 9.644], [2.792, 8.955, 5.156], [0.059, 7.647, 17.941], [7.869, 8.288, 9.408], [10.209, 7.21, 11.454], [5.789, 2.11, 12.063], [4.775, 9.922, 11.877], [0.823, 3.657, 5.414], [4.415, 0.21, 10.506], [7.301, 4.312, 11.897], [1.146, 6.702, 10.937], [8.814, 2.264, 11.548], [1.886, 1.904, 11.001], [3.788, 9.513, 7.957], [1.086, 4.467, 7.865], [6.609, 2.054, 5.304], [2.963, 7.455, 5.987], [6.253, 6.295, 9.747], [4.731, 3.863, 5.679], [9.813, 4.259, 13.115], [4.859, 5.46, 9.544], [4.02, 1.155, 5.151], [5.665, 9.836, 15.199], [4.921, 3.774, 15.712], [10.093, 8.703, 10.773], [8.201, 5.135, 6.986], [9.337, 1.757, 5.556], [6.716, 5.608, 6.417], [0.595, 0.95, 10.644], [8.079, 3.522, 7.014], [2.84, 0.066, 7.188], [6.01, 0.874, 8.179], [8.889, 6.404, 10.865], [5.057, 2.26, 5.837], [9.622, 5.495, 6.216], [9.618, 1.552, 10.328], [8.511, 3.514, 12.607], [3.342, 8.028, 7.464], [1.396, 0.926, 5.109], [5.08, 5.308, 6.404], [3.654, 9.231, 12.886], [5.335, 4.86, 14.566], [7.493, 1.018, 7.5], [3.356, 1.334, 10.859], [4.398, 6.197, 14.921], [1.676, 6.366, 6.003], [5.116, 4.075, 10.377], [8.591, 9.231, 10.517], [9.815, 2.75, 9.264], [4.261, 6.503, 5.606], [3.618, 9.656, 9.556], [5.021, 4.396, 13.077], [0.707, 5.04, 6.353], [2.64, 6.458, 11.548], [0.707, 1.94, 7.381], [1.61, 2.288, 12.537], [5.08, 1.998, 7.45], [5.899, 8.627, 16.261], [8.873, 4.681, 22.229], [5.312, 10.242, 20.114], [8.934, 7.434, 19.95], [3.621, 2.095, 23.334], [7.121, 2.096, 23.336], [3.33, 2.288, 17.834], [5.37, 6.044, 23.709], [1.716, 8.976, 18.256], [1.841, 10.179, 20.033], [7.36, 5.318, 17.867], [8.821, 4.911, 20.053], [6.867, 6.754, 16.399], [0.117, 8.818, 21.953], [8.874, 3.239, 23.758], [3.621, 8.817, 21.95], [0.157, 5.078, 18.173], [0.237, 9.653, 15.052], [3.625, 6.096, 21.751], [3.088, 5.077, 17.865], [9.309, 4.341, 16.206], [7.115, 8.816, 21.951], [8.866, 9.93, 22.236], [7.119, 6.097, 21.751], [8.866, 0.796, 23.709], [9.6, 0.311, 13.104], [0.184, 6.411, 19.679], [5.369, 9.934, 22.239], [7.125, 3.567, 21.943], [1.87, 3.237, 23.752], [0.038, 1.114, 19.608], [8.698, 2.26, 19.622], [8.83, 3.846, 18.264], [0.072, 2.548, 18.026], [0.121, 6.098, 21.749], [5.374, 4.684, 22.228], [5.37, 0.799, 23.715], [0.118, 7.34, 23.339], [8.901, 10.27, 20.126], [3.619, 7.342, 23.339], [7.054, 10.111, 14.399], [8.865, 8.485, 23.763], [5.4, 4.985, 20.067], [5.345, 2.342, 17.018], [1.914, 4.896, 20.103], [7.124, 6.308, 19.702], [0.119, 2.094, 23.333], [1.869, 6.042, 23.705], [3.623, 3.566, 21.941], [1.869, 0.795, 23.706], [0.117, 0.847, 21.75], [8.582, 7.503, 15.802], [7.099, 1.035, 19.671], [7.116, 7.341, 23.34], [5.443, 2.041, 19.082], [1.796, 3.564, 18.468], [1.869, 9.929, 22.234], [5.429, 8.913, 18.438], [3.813, 6.158, 19.6], [2.051, 7.447, 19.539], [4.558, 6.981, 17.689], [1.853, 2.181, 19.916], [2.464, 5.25, 12.571], [3.627, 0.847, 21.752], [1.869, 8.484, 23.762], [3.563, 0.982, 19.537], [0.158, 10.28, 18.095], [7.116, 0.847, 21.752], [0.121, 3.567, 21.939], [5.366, 8.488, 23.768], [1.873, 4.681, 22.228], [8.87, 6.044, 23.707], [5.372, 3.241, 23.754], [7.899, 2.57, 13.818], [8.948, 8.824, 13.965], [1.683, 5.295, 15.56], [1.295, 4.028, 13.703], [7.051, 10.245, 18.176], [7.282, 0.764, 12.532], [3.179, 6.298, 16.343], [8.872, 8.957, 18.422], [8.99, 2.446, 15.567], [0.756, 0.474, 13.898], [5.318, 7.565, 19.971], [5.233, 0.7, 15.978], [7.121, 7.722, 18.229], [10.072, 7.334, 13.059], [2.328, 10.147, 13.108], [7.439, 2.528, 17.174], [2.255, 7.86, 16.516], [10.337, 6.195, 16.263], [3.214, 7.788, 12.343], [4.468, 9.246, 14.283], [3.593, 9.89, 18.15], [7.818, 9.21, 11.943]]}, "run_times": ["melt and quench of 2 cells with the learned potential PET-MAD, 64 runs (166 atoms): 3,004 to 6,030 s each on 4 vCPUs (AMD EPYC).", "r²SCAN relaxation, 127 runs (166 atoms): 113 to 1,209 s each on 16 vCPUs (AMD EPYC, Intel Xeon).", "HSE06 single point, 4 runs (166 atoms): 428 to 587 s each on 16 vCPUs (AMD EPYC)."]}